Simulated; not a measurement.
{"formula": "ScZr3Sn2C2", "space_group": "P3m1", "property": "electron–phonon coupling and superconductivity", "method": {"name": "Harmonic phonons and their coupling to the electrons by linear response in r²SCAN, without spin–orbit coupling, and then the isotropic Eliashberg equations, with an assumed μ* of 0.13, the conventional value (arXiv:cond-mat/9604124), which we take at the phonons' root mean square energy", "program": "dft", "known_error": "In our tests on 39 superconductors it gave 0.3 to 5.5 times the measured transition temperature, and typically 1.3 times, on 20 its λ was typically 1.5 times the value inferred from experiment, and a few metals that hardly superconduct, or don't, got transitions of up to 12 K."}, "notes": ["The mesh of phonons stands for a supercell 14 Å wide. The electrons' smearing of 0.4 eV, with which the phonons were calculated, can hide a weak charge-density wave. For the sums over the Fermi surface, the phonons and their coupling were interpolated onto a much denser mesh.", "The anisotropic transition temperature is from equations that let the gap vary over the Fermi surface, and follow the density of states away from the Fermi level.", "A transition temperature of zero means that none was found down to 0.1 K."], "caution": "Some of these results are doubtful; see the notes after them.", "values": {"electron_phonon_coupling_lambda": 0.35, "lambda_by_the_element_that_moves": {"Sc": 0.03, "Zr": 0.13, "Sn": 0.14, "C": 0.05}, "three_lowest_branches_share_of_lambda_percent": 28, "most_strongly_coupled_share_of_the_zone_that_gives_half_of_lambda_percent": 41, "superconducting_temperature_K": 0.0, "superconducting_temperature_at_other_mu_star_K": {"0.10": 0.32, "0.16": 0}, "superconducting_temperature_anisotropic_K": 0.22, "sommerfeld_coefficient_with_phonon_enhancement_mJ_per_K2_per_mol_of_formula_units": 9.1, "states_of_both_spins_at_fermi_level_per_eV_per_atom": 0.36, "plasma_energy_eV": 4.2, "root_mean_square_fermi_speed_1e6_m_per_s": 0.58, "coupling_weighted_logarithmic_mean_phonon_energy_meV": 20, "coupling_weighted_root_mean_square_phonon_energy_meV": 31, "lambda_times_mean_square_phonon_energy_meV2": 340, "phonon_energy_below_which_half_of_lambda_lies_meV": 21, "highest_phonon_energy_meV": 70}, "structure": {"cell": {"a": 3.377, "c": 14.667}, "sites": [["Sc", "1a", 0, 0, 0], ["Zr", "1a", 0, 0, 0.3337], ["Zr", "1b", "1/3", "2/3", 0.5029], ["Zr", "1b", "1/3", "2/3", 0.833], ["Sn", "1a", 0, 0, 0.6684], ["Sn", "1b", "1/3", "2/3", 0.1674], ["C", "1c", "2/3", "1/3", 0.418], ["C", "1c", "2/3", "1/3", 0.9161]], "relaxed_in": "r²SCAN", "starting_structure": "a calculated one from the Open Quantum Materials Database"}, "ground_state": {"method": "r²SCAN", "program": "dft", "energy_above_hull_meV_per_atom": 24, "magnetic_order": "none"}, "notes_on_the_results": {"notes": ["With an eighth of the points on the mesh for the Fermi surface, λ comes out 3% lower. The full mesh's density of states is within 3% of the converged one. The phonons' own mesh wasn't refined. At q = (0, 0, 0.5) and q = (0.5, 0, 0.5) in the reciprocal axes of the cell that is given, where a distortion would double the primitive cell, the phonons are merely interpolated, so an instability there could be missed."]}, "run_times": {"this_property": ["r²SCAN single point, 2 runs (8 atoms): 8 s (98 k-points) and 29 s (900 k-points) on 4 vCPUs (Intel Xeon).", "r²SCAN relaxation (8 atoms, 288 k-points, 3 steps): 19 s on 4 vCPUs (Intel Xeon).", "r²SCAN DFPT electron–phonon coupling with its ground state, Boltzmann resistivity and Eliashberg equations (8 atoms, 128 k-points, 16-point q-mesh, 3,456-point fine k- and q-mesh): 8.4 min on 60 vCPUs (Intel Xeon).", "Together these used 8.4 vCPU-hours."]}}